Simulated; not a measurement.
{"formula": "Ag2NiF4", "space_group": "Pbam", "property": "dielectric response", "method": {"name": "r²SCAN+U (U = 2.4 eV on Ni) finite displacements for the vibrations and the Born charges, by forces and Berry phases, and HSE06 perturbation theory for the electronic permittivity, at 0 K, in its magnetic order", "program": "dft", "known_error": "In our tests of this method on magnetic insulators in which HSE06 gave a value, most of them with a U, the electronic permittivity was typically 5% from the measured one (12 crystals, whose mean errors reached 10%), and the static one typically 7% (15, many measured at room temperature, whose mean errors reached 21%)."}, "notes": ["Perturbation theory here doesn't take r²SCAN with spin, so the electronic permittivity is HSE06's, on the same structure.", "The indices and the reflectance, at normal incidence, hold well below the gap and above the vibrations, and the polarisability is by Clausius and Mossotti's relation. A single permittivity is a mean over directions, and the single index and the reflectance follow from the mean electronic permittivity. The principal indices are listed lowest first, and the birefringence is their spread.", "Tensors have x along a and y in the plane of a and b, and a Born tensor is that of the atom at its site's listed position, with a row for each direction of the field. An element's sites are numbered in the structure's order.", "The listed frequencies are harmonic, at Γ and transverse, with each degenerate set given once. Stability away from Γ wasn't calculated.", "The remaining notes are on the crystal's structure and ground state.", "In our tests on five chlorides and bromides, the gap in r²SCAN with a U was up to 1.5 eV too narrow. We have tested no fluoride, whose gap may be several eV too narrow.", "r²SCAN+U can choose the wrong magnetic order, or give one to a crystal that really has none."], "caution": "Some of these results are doubtful; see the notes after them.", "values": {"static_permittivity": 8.39, "electronic_permittivity": 3.0, "ionic_permittivity": 5.39, "refractive_index": 1.73, "principal_refractive_indices": [1.725, 1.731, 1.74], "birefringence": 0.015, "reflectance_below_the_gap": 0.072, "electronic_polarisability_Å3_per_formula_unit": 8.62, "static_permittivity_tensor": [[6.43, 0, 0], [0, 10.7, 0], [0, 0, 8.07]], "electronic_permittivity_tensor": [[3.0, 0, 0], [0, 2.98, 0], [0, 0, 3.03]], "born_charges_e": [{"site": "Ag", "mean": 1.38, "tensor": [[1.71, 0.08, 0], [0.05, 1.27, 0], [0, 0, 1.15]]}, {"site": "Ni", "mean": 2.11, "tensor": [[1.99, -0.19, 0], [-0.21, 2.06, 0], [0, 0, 2.29]]}, {"site": "F1", "mean": -1.19, "tensor": [[-1.39, -0.11, 0], [-0.08, -1.0, 0], [0, 0, -1.17]]}, {"site": "F2", "mean": -1.25, "tensor": [[-1.31, 0.01, 0], [-0.09, -1.3, 0], [0, 0, -1.13]]}], "infrared_active_frequencies_cm-1": [53, 65, 80, 113, 121, 180, 184, 213, 244, 255, 260, 299, 353, 367, 372, 414, 435], "permittivity_that_each_adds": [1.17, 0.0, 0.71, 0.89, 0.08, 0.23, 0.01, 0.68, 0.21, 0.09, 0.21, 0.16, 0.29, 0.15, 0.41, 0.09, 0.01], "other_optical_frequencies_cm-1": [40, 42, 56, 56, 67, 68, 90, 128, 152, 156, 157, 185, 191, 260, 279, 279, 318, 321, 352, 360, 436, 440], "highest_polar_longitudinal_frequency_cm-1": 464}, "structure": {"cell": {"a": 6.213, "b": 9.48, "c": 3.064}, "sites": [["Ag", "4g", 0.0433, 0.3444, 0], ["Ni", "2b", 0, 0, 0.5], ["F", "4g", 0.1891, 0.0647, 0], ["F", "4h", 0.1548, 0.8177, 0.5]], "relaxed_in": "r²SCAN+U (U = 2.4 eV on Ni)", "starting_structure": "a calculated one from the Alexandria database"}, "ground_state": {"method": "r²SCAN+U", "program": "dft", "energy_above_hull_meV_per_atom": 0, "magnetic_order": "antiferromagnetic", "kind_of_order_is_decided_in_this_method": false}, "notes_on_the_results": {"notes": ["Of the 5.39 that the ions add to the mean permittivity, 1.17 comes from the vibration at 53 cm⁻¹ (kinetic energy 44% Ag, 31% F and 25% Ni), 0.89 from that at 113 cm⁻¹ (41% Ag, 31% F and 28% Ni) and 0.71 from that at 80 cm⁻¹ (38% Ni, 36% Ag and 26% F). The polar vibrations' mean frequency, weighted by what each adds and taken over inverse squares, is 91 cm⁻¹.", "The lowest optical vibration's kinetic energy is 65% Ag and 35% F, and the highest one's 100% F.", "Where the gap without exact exchange is narrow or closed, as it is here, HSE06's electronic permittivity can be far off.", "The structure's symmetry forbids piezoelectricity.", "For comparison, the crystal was relaxed again and calculated wholly in PBEsol, with a U of 6.2 eV on Ni. Its volume there is 1.3% smaller. Its gap on the k-mesh is then 0.93 eV. That gives a mean electronic permittivity of 3.86 and a static one of 11.0, with the lowest vibration at 33 cm⁻¹. That relaxation, and any run in PBEsol with phonons or Berry phases, count in this record's times, but not in its values.", "The remaining notes are on the crystal's structure and ground state.", "The magnetic order is undecided, since the lowest states are too close to rank with confidence."]}, "run_times": {"this_property": ["r²SCAN+U finite-difference Γ-point phonons with their ground state (14 atoms, 72 k-points, spin-polarised): 3.3 min on 16 vCPUs (AMD EPYC).", "r²SCAN+U single point with Berry-phase polarisation, 15 runs (14 atoms, 150 k-points, spin-polarised): 17 to 44 s each on 16 vCPUs (AMD EPYC), summing to 8.2 min.", "HSE06 single point (14 atoms, 24 k-points, spin-polarised): 30 s on 16 vCPUs (AMD EPYC).", "HSE06 DFPT permittivity and Born charges with their ground state (14 atoms, 24 k-points, further k-points of its own for the field's response, spin-polarised): 8.8 min on 16 vCPUs (AMD EPYC).", "PBEsol+U single point, 2 runs (14 atoms, spin-polarised): 15 s (48 k-points) and 36 s (192 k-points) on 4 vCPUs (AMD EPYC).", "PBEsol+U relaxation, 2 runs (14 atoms, spin-polarised): 16 s (216 k-points, 2 steps) and 24 s (120 k-points, 8 steps) on 16 vCPUs (AMD EPYC).", "PBEsol+U single point with band energies, 2 runs (14 atoms, 216 k-points, spin-polarised): 13 s (bands at 19 k-points) and 28 s (bands at 171 k-points) on 16 vCPUs (AMD EPYC).", "PBEsol+U DFPT Γ-point phonons, permittivity and Born charges with their ground state (14 atoms, 120 k-points, further k-points of its own for the field's response, spin-polarised): 3.7 min on 16 vCPUs (AMD EPYC).", "Together these used 7.0 vCPU-hours."]}}